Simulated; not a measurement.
{"formula": "MgNiPdO4", "space_group": "Imma", "property": "electric field gradients and quadrupole couplings", "method": {"name": "r²SCAN+U (U = 2.4 eV on Ni)", "program": "our DFT code", "known_error": "In our tests on 74 crystals, none a known magnet or with a U, 83 quadrupole couplings lay typically 10% from the measured ones, but small ones can be far off, and in four salts with nearly degenerate d orbitals Fe's Mössbauer splittings were mostly 1.6 to 3 times too large."}, "notes": ["The gradients are for atoms at rest. Vzz is the tensor's principal value of largest size. A coupling is the size of eQVzz/h, for the isotope's tabulated quadrupole moment Q (Stone, IAEA, INDC(NDS)-0833, 2021). A site's number counts its element's sites in the structure's order.", "The gradient at Ni is less sure than the known error says. In our repeats of gradients over 0.3 × 10²¹ V/m² that passed our other checks, our DFT code's and VASP's sizes differed by over a quarter at 17 of 48 sites of Ni and 12 of 44 of Ir, against 4% of all others.", "The gradients are those of the magnetic state, whose order, uneven filling of the orbitals or slight distortion can give a site a gradient or an asymmetry that the structure's symmetry forbids. Where it makes a site's atoms differ, the largest is given. An NQR line leaves out the hyperfine field of that order, which would split it.", "The remaining notes are on the crystal's structure and ground state.", "In our tests on oxides of divalent Mn or Ni, the gap in r²SCAN with a U was mostly too narrow, by up to 1.8 eV.", "r²SCAN+U can choose the wrong magnetic order, or give one to a crystal that really has none."], "caution": "Some of these results are doubtful; see the notes after them.", "structure": {"cell": {"a": 5.896, "b": 6.024, "c": 8.585}, "sites": [["Mg", "4e", 0, 0.25, 0.6405], ["Ni", "4c", 0.25, 0.25, 0.25], ["Pd", "4a", 0, 0, 0], ["O", "8h", 0, 0.0179, 0.2331], ["O", "8i", 0.2276, 0.25, 0.0038]], "relaxed_in": "r²SCAN+U (U = 2.4 eV on Ni)", "starting_structure": "a calculated one from the Alexandria database"}, "values": {"sites": {"Mg": {"Vzz_1e21_V_per_m2": 0.92, "asymmetry": 0.95, "Vzz_axis": "along a", "isotope": "25Mg", "quadrupole_coupling_size_MHz": 4.42, "highest_NQR_line_MHz": 1.18}, "Ni": {"Vzz_1e21_V_per_m2": 6.39, "asymmetry": 0.1, "isotope": "61Ni", "quadrupole_coupling_size_MHz": 25.0, "highest_NQR_line_MHz": 12.5}, "Pd": {"Vzz_1e21_V_per_m2": null}, "O1": {"Vzz_1e21_V_per_m2": 10.6, "asymmetry": 0.04, "isotope": "17O", "quadrupole_coupling_size_MHz": 6.53, "highest_NQR_line_MHz": 1.96}, "O2": {"Vzz_1e21_V_per_m2": -10.2, "asymmetry": 0.37, "isotope": "17O", "quadrupole_coupling_size_MHz": 6.34, "highest_NQR_line_MHz": 1.85}}}, "ground_state": {"method": "r²SCAN+U", "program": "our DFT code", "energy_above_hull_meV_per_atom": 10, "magnetic_order": "antiferromagnetic"}, "notes_on_the_results": {"notes": ["In 10²¹ V/m², Vzz comes out as −9.46 (asymmetry 0.15) at Pd. That isn't given as a value, since it's what is left of large parts that cancel, on which our codes have disagreed.", "Where the asymmetry is near 1, Vzz's sign and axis say little.", "The remaining notes are on the crystal's structure and ground state.", "The electrons with a U may settle in several states, and this is the lowest that a search found in this cell."]}, "run_times": {"this_property": ["Our DFT code, r²SCAN+U single point with electric field gradients (28 atoms, 144 k-points, spin-polarised): 52 s on 16 vCPUs (AMD EPYC)."]}}